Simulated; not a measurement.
{"formula": "Sr2MnCrO6", "space_group": "Fm-3m", "property": "plasma frequency and Fermi velocity", "method": {"name": "r²SCAN+U (U = 1.7 eV on Mn and 1 eV on Cr)", "program": "The DFT code and BoltzTraP2 26.3.1", "known_error": "In our tests on 28 metals, its plasma frequencies missed the measured ones by 13% in the median and were mostly too high, most of all in the magnets Fe and FeSn, at 1.7 and 2.6 times the measured."}, "notes": ["BoltzTraP2 interpolated the bands from 476 irreducible k-points. The sums over the Fermi surface are at 300 K, without spin–orbit coupling, averaged over magnetic domains. The plasma frequency is Drude's, unscreened. All electrons are taken to have one mean free path λ, which isn't calculated. Correlations that make electrons heavier are left out.", "These figures depend on the U, and this method can leave a real Mott insulator metallic.", "These are the figures of the magnetic order that is given, and can change much with that order.", "The remaining notes are on the crystal's structure and ground state.", "r²SCAN+U can choose the wrong magnetic order, or give one to a crystal that really has none."], "caution": "Some of these results are doubtful; see the notes after them.", "structure": {"cell": {"a": 7.617}, "sites": [["Sr", "8c", 0.25, 0.25, 0.25], ["Mn", "4a", 0, 0, 0], ["Cr", "4b", 0.5, 0.5, 0.5], ["O", "24e", 0.2487, 0, 0]], "relaxed_in": "r²SCAN+U (U = 1.7 eV on Mn and 1 eV on Cr)", "starting_structure": "a calculated one from the Alexandria database"}, "values": {"plasma_frequency_eV": 1.18, "rms_fermi_velocity_1e5_m_per_s": 1.73, "resistivity_times_mean_free_path_1e-16_ohm_m2": 65.7, "spin_polarisation_of_current_percent": -100}, "ground_state": {"method": "r²SCAN+U", "program": "dft", "energy_above_hull_meV_per_atom": 37, "magnetic_order": "ferrimagnetic"}, "notes_on_the_results": {"notes": ["The mean plasma frequency is 0.00 eV for the majority spin and 1.18 eV for the minority spin, which add in squares. In these sums the two spins have 0.00 and 0.20 states per eV and atom. With one relaxation time, the current's spin polarisation is 100%, in favour of the minority spin.", "In this method it has few carriers, whose number rests on a slight overlap of the bands, so these figures are only rough.", "The remaining notes are on the crystal's structure and ground state.", "The crystal's relaxation began in space group C2/m with 10 atoms in the primitive cell, and ended within 0.03 Å of the higher symmetry of space group Fm-3m.", "The crystal comes out as a metal with its U, which suits insulators: a U favours moments, and an order of charges or orbitals that would open a gap can be missed."]}, "run_times": {"this_property": ["r²SCAN+U single point with band energies, 3 runs (10 atoms, 9×9×9 k-mesh, spin-polarised): from 26 s (bands at 198 k-points) to 52 s (bands at 476 k-points) on 16 vCPUs (Intel Xeon), summing to 2.0 min.", "BoltzTraP2, band interpolation and Boltzmann transport, 2 runs (10 atoms): 3 s (3 bands, 198 irreducible k-points) and 3 s (4 bands, 476 irreducible k-points) on 4 vCPUs (AMD EPYC).", "Together these used 33 vCPU-minutes."]}}